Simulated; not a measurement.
{"formula": "Hf2ZrNiPd3As4", "space_group": "Pm", "property": "plasma frequency and Fermi velocity", "method": {"name": "r²SCAN", "program": "The DFT code and BoltzTraP2 26.3.1", "known_error": "In our tests on 28 metals, its plasma frequencies missed the measured ones by 13% in the median and were mostly too high, most of all in the magnets Fe and FeSn, at 1.7 and 2.6 times the measured."}, "notes": ["BoltzTraP2 interpolated the bands from 774 irreducible k-points. The sums over the Fermi surface are at 300 K, without spin–orbit coupling. The plasma frequency is Drude's, unscreened. All electrons are taken to have one mean free path λ, which isn't calculated. Correlations that make electrons heavier are left out."], "caution": "Some of these results are doubtful; see the notes after them.", "structure": {"cell": {"a": 6.564, "b": 3.862, "c": 7.637, "beta": 91.63}, "sites": [["Hf", "1a", 0, 0, 0], ["Hf", "1b", 0.0712, 0.5, 0.3733], ["Zr", "1a", 0.505, 0, 0.8732], ["Ni", "1b", 0.6987, 0.5, 0.1267], ["Pd", "1a", 0.3941, 0, 0.2531], ["Pd", "1a", 0.9018, 0, 0.6164], ["Pd", "1b", 0.1738, 0.5, 0.7461], ["As", "1a", 0.313, 0, 0.5639], ["As", "1a", 0.7837, 0, 0.2978], ["As", "1b", 0.2962, 0.5, 0.063], ["As", "1b", 0.7783, 0.5, 0.8164]], "relaxed_in": "r²SCAN", "starting_structure": "a calculated one from the Open Quantum Materials Database"}, "values": {"plasma_frequency_eV": 1.04, "rms_fermi_velocity_1e5_m_per_s": 2.95, "resistivity_times_mean_free_path_1e-16_ohm_m2": 139, "lowest_plasma_frequency_eV": 0.87, "highest_plasma_frequency_eV": 1.19, "resistivity_times_mean_free_path_along_best_axis_1e-16_ohm_m2": 99.6, "resistivity_times_mean_free_path_along_worst_axis_1e-16_ohm_m2": 204}, "ground_state": {"method": "r²SCAN", "program": "dft", "energy_above_hull_meV_per_atom": 19, "magnetic_order": "none"}, "notes_on_the_results": {"notes": ["The plasma frequency is 1.19 eV along b, 1.05 at 6° from [101] and 0.87 at 3° from [10−1], with a root mean square of 1.04. On their own k-mesh, these sums have 0.085 states per eV and atom at the Fermi level.", "The resistivity times λ is 99.6 × 10⁻¹⁶ Ω m² along b, 151 at 3° from [101] and 204 at 5° from [10−1], with a harmonic mean of 139.", "In this method it has few carriers, whose number rests on a slight overlap of the bands, so these figures are only rough."]}, "run_times": {"this_property": ["r²SCAN single point with band energies, 5 runs (11 atoms, 240 k-points): from 46 s (bands at 109 k-points) to 1.7 min (bands at 774 k-points) on 16 vCPUs (Intel Xeon), summing to 6.0 min.", "BoltzTraP2, band interpolation and Boltzmann transport, 3 runs (11 atoms, 4 bands): from 2 s (109 irreducible k-points) to 3 s (774 irreducible k-points) on 4 vCPUs (AMD EPYC), summing to 7 s.", "Together these used 96 vCPU-minutes."]}}